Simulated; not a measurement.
{"formula": "Ti4CuAl3", "space_group": "Pmma", "property": "orbital make-up of the electronic states", "method": {"name": "r²SCAN, with Löwdin's projections of the states", "program": "our DFT code", "known_error": "In our tests on 61 crystals, our DFT code and VASP agreed within 0.05 eV on a centre and 1 point on a share nine times in ten, but another choice of orbitals often changes a share by 10 to 60% of itself, and typically moves a centre by 0.1 eV, or by 0.3 for an early metal's d and 0.7 for a metal's p."}, "notes": ["Our DFT code projects the states on free atoms' orbitals, made orthogonal by Löwdin's method, and our own script averages over energy, so counts and shares are approximate.", "A shell's centre is the mean energy of the middle 80% of its filled states, over all its element's atoms, and its marks are the means around their 10% and 90% points. Its count includes its share of the bonds, so a formally empty shell has one too.", "Energies are from the Fermi level, and states are counted down to −12 eV, or −17 for Ti 3d and Al 3p. A shell may have gaps between its marks, so its centre is a mean and needn't be a level. Weight in a distant band can pull a mark far out, and the centre too.", "Densities of states are of both spins, and are converged to about 5%, except beside narrow peaks and in dips. Those at the Fermi level are averaged over about 0.1 eV, so beside a steep edge they take in its tail.", "The rest of the states lies in shells that aren't named, such as most elements' outer s, or in no orbital, as between the atoms. Most metals' empty p shells aren't projected on, so their neighbours' counts and shares take in part of that weight.", "The remaining notes are on the crystal's structure and ground state.", "r²SCAN can give a metal moments that are too large, or that the real one lacks, and can choose the wrong order."], "structure": {"cell": {"a": 9.175, "b": 5.567, "c": 4.918}, "sites": [["Ti", "4g", 0, 0.2464, 0], ["Ti", "4k", 0.25, 0.2425, 0.314], ["Cu", "2c", 0, 0, 0.5], ["Al", "2d", 0, 0.5, 0.5], ["Al", "2e", 0.25, 0, 0.8099], ["Al", "2f", 0.25, 0.5, 0.8169]], "relaxed_in": "r²SCAN", "starting_structure": "a calculated one from the Alexandria database"}, "values": {"filled_shells": {"Ti 3d": {"electrons_per_atom": 3.0, "centre_eV": -1.63, "lower_mark_eV": -4.0, "upper_mark_eV": -0.4}, "Cu 3d": {"electrons_per_atom": 9.6, "centre_eV": -3.33, "lower_mark_eV": -3.8, "upper_mark_eV": -2.3}, "Al 3p": {"electrons_per_atom": 2.5, "centre_eV": -3.05, "lower_mark_eV": -6.4, "upper_mark_eV": -0.9}}, "states_at_the_fermi_level_per_eV_per_atom": 0.52, "mean_states_per_eV_per_atom_in_ranges_from_the_fermi_level": {"−1.5 to 0 eV": 0.77, "−0.3 to 0 eV": 0.48, "0 to 0.3 eV": 0.56, "0 to 1.5 eV": 0.82}, "shares_at_the_fermi_level_percent": {"Ti 3d": 73, "Al 3p": 15, "Cu 3d": 3, "the rest": 9}, "states_at_the_fermi_level_per_eV_per_atom_of_its_element": {"Ti 3d": 0.75, "Cu 3d": 0.13, "Al 3p": 0.2}}, "ground_state": {"method": "r²SCAN", "program": "our DFT code", "energy_above_hull_meV_per_atom": 42, "magnetic_order": "antiferromagnetic"}, "notes_on_the_results": {"notes": ["Within 1.5 eV of the Fermi level the density of states, per eV and atom and averaged over about 0.1 eV, is highest (1.05) at the upper end of that range. Within 1.5 eV of the Fermi level it is lowest (0.42) at −0.30 eV."]}, "run_times": {"this_property": ["Our DFT code, r²SCAN single point with density of states (32 atoms, 100 k-points, 567-point k-mesh for the density of states, spin-polarised): 1.9 min on 16 vCPUs (AMD EPYC)."]}}